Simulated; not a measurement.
{"formula": "ErAl2Ge2", "space_group": "P-3m1", "property": "orbital make-up of the electronic states", "method": {"name": "r²SCAN, with Löwdin's projections of the states", "program": "our DFT code", "known_error": "In our tests on 61 crystals, our DFT code and VASP agreed within 0.05 eV on a centre and 1 point on a share nine times in ten, but another choice of orbitals often changes a share by 10 to 60% of itself, and typically moves a centre by 0.1 eV, or by 0.3 for an early metal's d and 0.7 for a metal's p."}, "notes": ["Our DFT code projects the states on free atoms' orbitals, made orthogonal by Löwdin's method, and our own script averages over energy, so counts and shares are approximate.", "A shell's centre is the mean energy of the middle 80% of its filled states, over all its element's atoms, and its marks are the means around their 10% and 90% points. Its count includes its share of the bonds, so a formally empty shell has one too.", "Energies are from the Fermi level, and states are counted down to −17 eV. A shell may have gaps between its marks, so its centre is a mean and needn't be a level. Weight in a distant band can pull a mark far out, and the centre too.", "Densities of states are of both spins, and are converged to about 5%, except beside narrow peaks and in dips. Those at the Fermi level are averaged over about 0.1 eV, so beside a steep edge they take in its tail.", "The rest of the states lies in shells that aren't named, such as most elements' outer s, or in no orbital, as between the atoms. Most metals' empty p shells aren't projected on, so their neighbours' counts and shares take in part of that weight.", "The d shell of Er is wide enough to take in part of the neighbours' states, so its weight in the filled states and at the Fermi level can be too high.", "The remaining notes are on the crystal's structure and ground state.", "Er is calculated as trivalent, with its 4f electrons held in the core, so their moment and levels are left out. Its PAW file is pslibrary's, regenerated with an added f projector that was set by agreement with VASP."], "values": {"filled_shells": {"Er 5d": {"electrons_per_atom": 2.2, "centre_eV": -3.27, "lower_mark_eV": -8.4, "upper_mark_eV": -0.5}, "Al 3p": {"electrons_per_atom": 1.8, "centre_eV": -5.32, "lower_mark_eV": -10.6, "upper_mark_eV": -2.0}, "Ge 4s": {"electrons_per_atom": 1.2, "centre_eV": -9.73, "lower_mark_eV": -11.5, "upper_mark_eV": -4.8}, "Ge 4p": {"electrons_per_atom": 3.2, "centre_eV": -3.8, "lower_mark_eV": -6.5, "upper_mark_eV": -1.8}}, "states_at_the_fermi_level_per_eV_per_atom": 0.27, "mean_states_per_eV_per_atom_in_ranges_from_the_fermi_level": {"−1.5 to 0 eV": 0.18, "−0.3 to 0 eV": 0.25, "0 to 0.3 eV": 0.33, "0 to 1.5 eV": 0.45}, "shares_at_the_fermi_level_percent": {"Er 5d": 43, "Al 3p": 18, "Ge 4p": 14, "Ge 4s": 5, "the rest": 20}, "states_at_the_fermi_level_per_eV_per_atom_of_its_element": {"Er 5d": 0.59, "Al 3p": 0.12, "Ge 4s": 0.036, "Ge 4p": 0.095}}, "structure": {"cell": {"a": 4.23, "c": 6.557}, "sites": [["Er", "1a", 0, 0, 0], ["Al", "2d", "1/3", "2/3", 0.3549], ["Ge", "2d", "1/3", "2/3", 0.7437]], "relaxed_in": "r²SCAN", "starting_structure": "a calculated one from the Materials Project"}, "ground_state": {"method": "r²SCAN", "program": "our DFT code", "energy_above_hull_meV_per_atom": 0, "magnetic_order_without_4f_moments": "none"}, "notes_on_the_results": {"notes": ["Within 1.5 eV of the Fermi level the density of states, per eV and atom and averaged over about 0.1 eV, is highest (0.70) at the upper end of that range. Within 1.5 eV of the Fermi level it is lowest (0.12) at −1.30 eV."]}, "run_times": {"this_property": ["Our DFT code, r²SCAN single point with density of states (5 atoms, 600 k-points, 3,240-point k-mesh for the density of states): 26 s on 4 vCPUs (AMD EPYC)."]}}